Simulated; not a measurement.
{"series": "The residual resistivity of TiC (rock salt) with H on sites of C", "what_changes": "their number", "about": "These values are gathered from the members' own records, and the series may have further members that aren't given here. A pair of members is compared in the methods that have both. The methods disagree on it if two put it in opposite orders, each by more than any stated margin, and it's otherwise too close to tell if one is within that margin. Signs are counted likewise. A percentage is null where the mean size is within the margin. Agreement between methods doesn't show that they're right.", "quantities": [{"quantity": "the residual resistivity, in µΩ·cm", "methods_and_checks": ["The Kubo–Greenwood formula on plane-wave DFT in VASP, with our own extrapolation from an added scattering rate η to none, in three random supercells of about 200 sites, with their atoms at rest after relaxations by a learned potential and then PBEsol. The cells' scatter leaves a value unsure by several per cent or more, in all the methods alike, so close members' order is unsure. We didn't calculate whether a crystal would hold so much disorder. We compared about 680 of our results with about 3 defects for each 100 sites, in PBEsol, with the dilute limit by another method and program, which they needn't match exactly. In hosts with ample carriers, about 530 defects with no spin gave a median of 0.99 times that limit, with four fifths between 0.78 and 1.22 times, and all between 0.3 and 2.5. Another 70 weak scatterers, whose limit is under 5 µΩ·cm, gave 0.8 to 2.3 times, and 34 that were run with spin 0.2 to 1.9. In semimetals and other hosts with few carriers, 46 gave 0.1 to 3.3 times. That leaves out the cases that we call unresolved and ten whose guests lay in another place, and no larger amount was compared. The functionals share these errors, so their spread is no bound on them. This method narrowly passed its lab check on crystals. r²SCAN (or PBEsol, for three with moments) was off by a factor of 1.32 on average, where our limit for passing is 1.35, against the measured residual resistivities of 21 crystals with 2 to 26% of vacancies or solutes. It gave 0.6 to 1.3 times the measured value, but 3.5 times for one nitride whose perfect crystal is unstable. It put in the right order all ten pairs that differ only in amount, and whose measured values differ by over 20%. None had interstitials or exchanged atoms, and none was of NiAl, TiN, Ru, Mo, Rh or Ir."], "members": [{"member": "2.9 for each 100 of all its sites, which is 6% of its C sites", "r²SCAN": 158.0, "PBEsol": 163.0, "LDA": 165.0}, {"member": "5.8 for each 100 of all its sites, which is 12% of its C sites", "r²SCAN": 199.0, "PBEsol": 195.0, "LDA": 195.0}, {"member": "12.0 for each 100 of all its sites, which is 24% of its C sites", "r²SCAN": 206.0, "PBEsol": 202.0, "LDA": 202.0}], "agreement": {"margin": 2.0, "all methods": {"on_each_member's_sign": {"agree": 3, "disagree": 0}, "on_each_pair's_order": {"agree": 3, "disagree": 0}}, "PBEsol against r²SCAN": {"on_each_member's_sign": {"agree": 3, "disagree": 0}, "on_each_pair's_order": {"agree": 3, "disagree": 0}, "mean_difference": -1.0, "mean_absolute_difference_as_percent_of_the_mean_size": 2.3, "mean_absolute_difference_in_changes_between_members_as_percent_of_their_mean_size": 18.8}, "LDA against r²SCAN": {"on_each_member's_sign": {"agree": 3, "disagree": 0}, "on_each_pair's_order": {"agree": 3, "disagree": 0}, "mean_difference": -0.333, "mean_absolute_difference_as_percent_of_the_mean_size": 2.7, "mean_absolute_difference_in_changes_between_members_as_percent_of_their_mean_size": 22.9}}}]}